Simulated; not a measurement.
{"formula": "CaNi3(P2O7)2", "space_group": "P2_1/c", "property": "dielectric response", "method": {"name": "r²SCAN+U (U = 2.4 eV on Ni) finite displacements for the vibrations and the Born charges, by forces and Berry phases, and HSE06 perturbation theory for the electronic permittivity, at 0 K, in its magnetic order", "program": "dft", "known_error": "In our tests of this method on magnetic insulators in which HSE06 gave a value, most of them with a U, the electronic permittivity was typically 5% from the measured one (12 crystals, whose mean errors reached 10%), and the static one typically 7% (15, many measured at room temperature, whose mean errors reached 21%)."}, "notes": ["Perturbation theory here doesn't take r²SCAN with spin, so the electronic permittivity is HSE06's, on the same structure.", "The indices and the reflectance, at normal incidence, hold well below the gap and above the vibrations, and the polarisability is by Clausius and Mossotti's relation. A single permittivity is a mean over directions, and the single index and the reflectance follow from the mean electronic permittivity. The principal indices are listed lowest first, and the birefringence is their spread.", "Tensors have x along a and y in the plane of a and b, and a Born tensor is that of the atom at its site's listed position, with a row for each direction of the field. An element's sites are numbered in the structure's order.", "The listed frequencies are harmonic, at Γ and transverse, with each degenerate set given once. Stability away from Γ wasn't calculated.", "The remaining notes are on the crystal's structure and ground state.", "In our tests on oxides of divalent Mn or Ni, the gap in r²SCAN with a U was mostly too narrow, by up to 1.8 eV.", "r²SCAN+U can choose the wrong magnetic order, or give one to a crystal that really has none."], "structure": {"cell": {"a": 7.323, "b": 7.58, "c": 9.396, "beta": 111.93}, "sites": [["Ca", "2a", 0, 0, 0], ["Ni", "2b", 0.5, 0, 0], ["Ni", "4e", 0.3154, 0.1272, 0.4751], ["P", "4e", 0.0968, 0.0663, 0.7029], ["P", "4e", 0.3802, 0.7049, 0.1915], ["O", "4e", 0.1093, 0.5262, 0.8054], ["O", "4e", 0.1212, 0.1934, 0.5873], ["O", "4e", 0.173, 0.623, 0.1749], ["O", "4e", 0.2269, 0.1196, 0.8693], ["O", "4e", 0.3307, 0.6212, 0.6065], ["O", "4e", 0.4713, 0.5765, 0.1125], ["O", "4e", 0.4903, 0.7133, 0.3643]], "relaxed_in": "r²SCAN+U (U = 2.4 eV on Ni)", "starting_structure": "a calculated one from the Materials Project"}, "values": {"static_permittivity": 7.58, "electronic_permittivity": 2.95, "ionic_permittivity": 4.64, "refractive_index": 1.72, "principal_refractive_indices": [1.706, 1.715, 1.73], "birefringence": 0.024, "reflectance_below_the_gap": 0.07, "electronic_polarisability_Å3_per_formula_unit": 22.7, "static_permittivity_tensor": [[6.87, 0, -0.07], [0, 7.3, 0], [-0.07, 0, 8.59]], "electronic_permittivity_tensor": [[2.94, 0, -0.01], [0, 2.91, 0], [-0.01, 0, 2.99]], "born_charges_e": [{"site": "Ca", "mean": 2.59, "tensor": [[2.63, 0.04, -0.12], [-0.13, 2.61, -0.1], [0.06, -0.04, 2.54]]}, {"site": "Ni1", "mean": 2.17, "tensor": [[2.12, -0.06, -0.11], [0.21, 2.16, -0.11], [-0.11, 0.1, 2.24]]}, {"site": "Ni2", "mean": 2.25, "tensor": [[2.32, 0.1, 0.12], [0.05, 2.22, 0], [0.02, 0.06, 2.22]]}, {"site": "P1", "mean": 3.55, "tensor": [[3.63, -0.23, -0.08], [0.28, 3.28, 0.14], [0.17, 0.02, 3.74]]}, {"site": "P2", "mean": 3.7, "tensor": [[3.39, -0.06, -0.12], [0.22, 3.73, -0.03], [-0.29, 0, 4.0]]}, {"site": "O1", "mean": -1.61, "tensor": [[-2.16, 0.42, -0.18], [0.34, -1.17, 0.19], [-0.31, 0.23, -1.51]]}, {"site": "O2", "mean": -1.62, "tensor": [[-1.53, -0.03, 0.36], [-0.25, -1.62, 0.45], [0.44, 0.44, -1.72]]}, {"site": "O3", "mean": -1.83, "tensor": [[-2.25, -1.03, 0.04], [-1.0, -2.12, 0.09], [0.02, 0.11, -1.11]]}, {"site": "O4", "mean": -1.78, "tensor": [[-1.48, 0.02, -0.31], [-0.15, -1.48, -0.42], [-0.48, -0.32, -2.38]]}, {"site": "O5", "mean": -1.69, "tensor": [[-1.48, 0.09, 0.09], [0.04, -2.07, -0.72], [0.07, -0.6, -1.52]]}, {"site": "O6", "mean": -1.66, "tensor": [[-1.78, 0.27, 0.44], [0.13, -1.7, -0.44], [0.49, -0.51, -1.49]]}, {"site": "O7", "mean": -1.7, "tensor": [[-1.04, -0.18, -0.26], [-0.23, -1.44, -0.12], [-0.11, 0.08, -2.62]]}], "infrared_active_frequencies_cm-1": [105, 110, 126, 131, 140, 143, 145, 153, 154, 161, 169, 170, 178, 186, 196, 197, 209, 213, 220, 225, 228, 233, 250, 255, 260, 260, 270, 271, 281, 295, 295, 311, 316, 372, 390, 392, 405, 410, 422, 457, 472, 483, 499, 521, 531, 537, 538, 556, 564, 573, 583, 608, 632, 740, 753, 942, 944, 999, 1002, 1047, 1052, 1068, 1068, 1092, 1093, 1122, 1128, 1169, 1178], "permittivity_that_each_adds": [0.0, 0.49, 0.03, 0.0, 0.05, 0.03, 0.34, 0.03, 0.04, 0.13, 0.02, 0.07, 0.11, 0.12, 0.15, 0.02, 0.03, 0.17, 0.03, 0.0, 0.06, 0.16, 0.15, 0.05, 0.24, 0.1, 0.3, 0.0, 0.34, 0.01, 0.0, 0.07, 0.08, 0.0, 0.0, 0.0, 0.0, 0.0, 0.01, 0.04, 0.01, 0.02, 0.02, 0.02, 0.01, 0.0, 0.0, 0.13, 0.1, 0.13, 0.03, 0.02, 0.01, 0.01, 0.01, 0.06, 0.07, 0.14, 0.0, 0.02, 0.02, 0.01, 0.04, 0.06, 0.07, 0.02, 0.04, 0.03, 0.06], "other_optical_frequencies_cm-1": [108, 144, 146, 147, 161, 165, 177, 182, 191, 193, 201, 210, 226, 231, 233, 249, 251, 254, 258, 264, 273, 274, 294, 307, 378, 381, 384, 391, 396, 418, 459, 470, 477, 492, 516, 517, 533, 538, 557, 564, 585, 587, 615, 630, 740, 752, 932, 933, 1029, 1042, 1049, 1051, 1054, 1067, 1101, 1131, 1141, 1145, 1170, 1219], "highest_polar_longitudinal_frequency_cm-1": 1240}, "ground_state": {"method": "r²SCAN+U", "program": "dft", "energy_above_hull_meV_per_atom": 0, "magnetic_order": "antiferromagnetic"}, "notes_on_the_results": {"notes": ["Of the 4.64 that the ions add to the mean permittivity, 0.49 comes from the vibration at 110 cm⁻¹ (kinetic energy 63% Ca and 24% O). The polar vibrations' mean frequency, weighted by what each adds and taken over inverse squares, is 201 cm⁻¹.", "The lowest optical vibration's kinetic energy is 43% Ca, 23% O, 18% Ni and 15% P, and the highest one's 57% O and 43% P.", "The structure's symmetry forbids piezoelectricity.", "For comparison, the crystal was relaxed again and calculated wholly in PBEsol, with a U of 6.2 eV on Ni. Its volume there is 0.1% larger. Its gap on the k-mesh is then 4.04 eV. That gives a mean electronic permittivity of 3.23 and a static one of 8.41, with the lowest vibration at 100 cm⁻¹. That relaxation, and any run in PBEsol with phonons or Berry phases, count in this record's times, but not in its values."]}, "run_times": {"this_property": ["r²SCAN+U finite-difference Γ-point phonons with their ground state (44 atoms, 24 k-points, spin-polarised): 58 min on 16 vCPUs (Intel Xeon).", "r²SCAN+U single point with Berry-phase polarisation, 67 runs (44 atoms, 36 k-points, spin-polarised): 23 s to 2.6 min each on 16 vCPUs, summing to 57 min.", "HSE06 single point (44 atoms, 6 k-points, spin-polarised): 41 s on 16 vCPUs (AMD EPYC).", "HSE06 DFPT permittivity and Born charges with their ground state (44 atoms, 6 k-points, further k-points of its own for the field's response, spin-polarised): 9.2 min on 32 vCPUs (AMD EPYC).", "PBEsol+U single point, 2 runs (44 atoms, spin-polarised): 17 s (24 k-points) and 47 s (90 k-points) on 16 vCPUs (AMD EPYC).", "PBEsol+U relaxation (44 atoms, 24 k-points, spin-polarised, 6 steps): 45 s on 16 vCPUs (AMD EPYC).", "PBEsol+U single point with band energies, 2 runs (44 atoms, 90 k-points, spin-polarised): 1.7 min (bands at 94 k-points) and 1.8 min (bands at 118 k-points) on 16 vCPUs (AMD EPYC).", "PBEsol+U DFPT Γ-point phonons, permittivity and Born charges with their ground state (44 atoms, 24 k-points, further k-points of its own for the field's response, spin-polarised): 9.3 min on 16 vCPUs (AMD EPYC).", "Together these used 40 vCPU-hours."]}}